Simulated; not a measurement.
{"formula": "Cd3O2S", "space_group": "Cc", "property": "point defect", "of": {"defect": "Cd vacancy", "site": ["Cd", "4a", 0.0561, 0.2263, 0.5059]}, "method": {"name": "HSE06 supercell at one k-point, with the atoms held where r²SCAN left them after a search in PBEsol, and corrected for its size", "program": "VASP 6.6.1, with our DFT code for the band gap and the permittivities, and pydefect 0.10.1 for the correction"}, "notes": ["Charges from +4 to −2 were calculated, in a supercell of 48 atoms whose images lie 9.9 Å apart. There, at one mean-value k-point, away from Γ, VASP relaxed 50 defect structures with PBEsol, and then, with r²SCAN, the best at each charge that the defect held. A relaxation stops, often at its first step in the second functional, once it is predicted to gain under 4 meV more in the first or 8 meV in the second, and that gain is counted. One that runs out of steps may have up to 50 meV left. The size correction (after Kumagai and Oba) uses a static permittivity of 10.9 to 11.1 by axis, from our DFT code's perturbation theory with r²SCAN. That functional gives this crystal a direct gap of only 0.42 eV, so the permittivity is a rough one, from a coarse k-mesh that avoids the points of high symmetry. Of three sites it is on the one that is lowest at a charge of −2, by 0.07 and 0.23 eV in PBEsol. Its other charges were started only there, and on another site its levels may differ.", "A shallow level's depth isn't the hybrid's own, since the model takes its mass and permittivity from the study in r²SCAN.", "The remaining notes are on the crystal's structure and ground state.", "The gap of an oxide of Zn, Cd, In or tetravalent Sn in r²SCAN is often half the real one."], "caution": "Some of these results are doubtful; see the notes after them.", "structure": {"cell": {"a": 6.493, "b": 11.371, "c": 6.449, "beta": 108.76}, "sites": [["Cd", "4a", 0, 0.0804, 0], ["Cd", "4a", 0.0561, 0.2263, 0.5059], ["Cd", "4a", 0.0568, 0.3956, 0.0427], ["O", "4a", 0.4116, 0.2587, 0.6427], ["O", "4a", 0.4101, 0.4185, 0.1387], ["S", "4a", 0.4112, 0.0903, 0.1324]], "relaxed_in": "r²SCAN", "starting_structure": "a calculated one from the Alexandria database"}, "values": {"host_band_gap_eV": 1.14, "stable_charges": [4, 3, 2, 1, 0], "further_charges_may_be_stable": true, "transition_levels": [{"charges": "+4/+3", "above_valence_band_eV": 0.93, "below_conduction_band_eV": 0.21, "kind": "shallow donor"}, {"charges": "+3/+2", "above_valence_band_eV": 1.02, "below_conduction_band_eV": 0.12, "kind": "shallow donor"}, {"charges": "+2/+1", "above_valence_band_eV": 1.09, "below_conduction_band_eV": 0.05, "kind": "shallow donor"}, {"charges": "+1/0", "above_valence_band_eV": 1.13, "below_conduction_band_eV": 0.01, "kind": "shallow donor"}]}, "ground_state": {"method": "r²SCAN", "program": "our DFT code", "energy_above_hull_meV_per_atom": 88, "magnetic_order": "none"}, "notes_on_the_results": {"notes": ["VASP then ran HSE06 on two of the defect's structures and on the perfect cell, with the atoms held. Those are the states that were stable in r²SCAN or might become so, and the hybrid hasn't tested any other charge. The valence-band top is the perfect cell's highest level, moved by r²SCAN's step from its k-point to the true top, and the gap of 1.1 eV is HSE06's by our DFT code.", "As the Fermi level rises through the gap, the defect's charge goes from +4 to +3, then +2, then +1, then 0. (+4/+3) is shallow: no deeper state of its electron was found, and a hydrogen-like model with a calculated band mass of 0.11 free-electron masses binds it by roughly 0.21 eV. (+3/+2) is shallow: no deeper state of its electron was found, and a hydrogen-like model with a calculated band mass of 0.11 free-electron masses binds it by roughly 0.12 eV. (+2/+1) is shallow: no deeper state of its electron was found, and a hydrogen-like model with a calculated band mass of 0.11 free-electron masses binds it by roughly 0.052 eV. (+1/0) is shallow: no deeper state of its electron was found, and a hydrogen-like model with a calculated band mass of 0.11 free-electron masses binds it by roughly 0.013 eV. No negative state was found to be stable in the gap.", "Counting from the valence-band top, the study from r²SCAN's energies, in the same gap, has (+4/+3) shallow, about 0.21 eV from the conduction-band bottom by a hydrogen-like model; (+3/+2) shallow, about 0.12 eV from the conduction-band bottom by a hydrogen-like model; (+2/+1) shallow, about 0.052 eV from the conduction-band bottom by a hydrogen-like model; (+1/0) shallow, about 0.013 eV from the conduction-band bottom by a hydrogen-like model.", "At a charge of +4, one S atom nearby moves 2.5 Å, into the empty site, and then has 3 O at 1.51 to 1.60 Å.", "In HSE06 some of the charge is in a band at a charge of +3, so that state is left out.", "At a charge of +2 at least one starting structure didn't settle, or rearranged the whole cell, and is left out. At a charge of 0 or above, the vacancy's holes can bond the anions around it in many ways. So further starting structures brought those anions together, or moved one towards the empty site. The most promising new structures, if any, were also relaxed in r²SCAN, and count where it finds them clearly lower. A still lower one isn't ruled out.", "These further numbers aren't settled. A state at a charge of +3 isn't counted, since some of the charge is in a band. If it is counted, then by HSE06's own states, at +4 and +3, (+4/+3) lies 0.13 eV below the conduction-band bottom. The energy of so spread an electron depends on the cell. At its one k-point, the perfect crystal's lowest empty level lies 1.06 eV above the conduction-band bottom, and the electron gains up to 0.15 eV by exchange with itself.", "At a charge of +4 it has in effect become S on Cd's site beside a vacancy of S. No barrier to that change was calculated, so a plain vacancy may persist, with other levels. Only the nearest neighbours are listed, so longer bonds may be left out.", "The study in r²SCAN has these doubts, which the hybrid hasn't tested. With the Fermi level at the valence-band top, S on Cd's site and a distant vacancy of S together cost 0.8 eV less, so there this vacancy may turn into such a pair."], "on_the_method": {"known_error": "This sort of defect wasn't checked systematically, but donors' levels deeper than 0.1 eV were 0.3 eV from measured ones on average, and anion vacancies' 0.5 eV."}}, "run_times": {"this_property": ["Our DFT code, r²SCAN single point (12 atoms, 36 k-points): 7 s on 4 vCPUs (AMD EPYC 9R45).", "Our DFT code, HSE06 single point (12 atoms, 80 k-points): 84 s on 16 vCPUs (Intel Xeon).", "Our DFT code, r²SCAN single point with band energies (12 atoms, 100 k-points, bands at 4 k-points): 21 s on 4 vCPUs (Intel Xeon 6975P-C).", "Our DFT code, r²SCAN DFPT permittivity and Born charges with their ground state (12 atoms, 36 k-points): 15 min on 4 vCPUs (Intel Xeon Platinum 8488C).", "Our DFT code, r²SCAN DFPT Γ-point phonons with their ground state (12 atoms, 36 k-points): 75 min on 4 vCPUs (Intel Xeon 6975P-C).", "pydefect, finite-size charge corrections, 48 runs: 2 to 3 s each on 4 vCPUs, summing to 1.9 min.", "Its runs, timed or not, include those on the perfect crystal, and the semilocal search for the defect's structures."]}}